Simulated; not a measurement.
{"formula": "LiUCl4", "space_group": "I4_1/a", "property": "refractive index and optical absorption", "method": {"name": "r²SCAN+U by independent particles, moved to HSE06's gap, without excitons, local fields, phonons or spin–orbit coupling", "program": "dft", "known_error": "We have no test on magnets, and in our tests on 54 other crystals with direct gaps over 1.2 eV, it missed the refractive index measured below the gap by 3% on average."}, "notes": ["In a magnet one shift for all transitions is crude, and those within an ion's own shell, which colour many such crystals, are missing. With uranium, spin–orbit coupling could lower the edge by anything from almost nothing to about 1.2 eV, and no value from this spectrum is corrected for that. If p, d or f levels of uranium form a band edge, spin–orbit coupling mixes them, which can brighten a weak or forbidden transition, though not one that parity forbids. r²SCAN+U misplaces the f levels of uranium, so the transitions from or to them are unreliable.", "Spin–orbit coupling, which is left out, splits a partly filled f shell, and may change the gap and this spectrum markedly.", "The onsets share the error of HSE06's gap. We have no test on such magnets, and in our tests on four magnetic dioxides of actinides HSE06 missed the measured gap by 0.3 eV on average.", "The remaining notes are on the crystal's structure and ground state.", "The ground state's moments on uranium are the spins alone, without the orbital moments that spin–orbit coupling brings. The real moments on uranium, and their order, may be quite different, or they may vanish.", "In our tests on UO₂, CeO₂ and CeF₃, the gap in r²SCAN+U was about 1 to 3 eV too narrow (against the measured gaps in Chen and Kaltsoyannis, J. Phys. Chem. C 126, 11426, 2022; Lukens et al., Chemical Science, 2023; and Itoh et al., Journal of Luminescence, 2009).", "With spin–orbit coupling a gap in r²SCAN+U is usually too narrow, so it needn't be nearer the real one than the gap without.", "r²SCAN+U can choose the wrong magnetic order, or give one to a crystal that really has none."], "values": {"refractive_index_at_long_wavelengths": 1.83, "electronic_permittivity": 3.36, "refractive_index_at_589_nm": 1.87, "refractive_index_at_589_nm_by_polarisation": {"across c": 1.86, "along c": 1.9}, "birefringence_at_long_wavelengths": 0.03, "birefringence_at_589_nm": 0.036, "abbe_number": 28, "onset_of_direct_absorption_at_1_per_μm_eV": 3.5, "onset_above_band_gap_eV": 0.09, "onset_of_direct_absorption_at_10_per_μm_eV": 3.99, "direct_absorption_at_589_nm_per_μm": 0, "efficiency_of_an_ideal_solar_cell_0.5_μm_thick_by_direct_absorption_percent": 1.2}, "structure": {"origin_choice": 2, "cell": {"a": 6.567, "c": 13.614}, "sites": [["Li", "4a", 0, 0.25, 0.125], ["U", "4b", 0, 0.25, 0.625], ["Cl", "16f", 0.1691, 0.0241, 0.7915]], "relaxed_in": "r²SCAN+U (U = 1 eV on uranium)", "starting_structure": "a calculated one from the Alexandria database"}, "ground_state": {"method": "r²SCAN+U", "program": "dft", "energy_above_hull_meV_per_atom": 16, "magnetic_order": "ferromagnetic"}, "notes_on_the_results": {"notes": ["Every transition is moved up by 1.05 eV, which makes the least direct gap 3.46 eV, as in HSE06. The band gap in HSE06 is 3.41 eV, and without phonons nothing is absorbed between the two.", "The transition across r²SCAN+U's least direct gap, at Γ, is forbidden or nearly so: its Kane energy 2|p|²/m is under 0.01 eV. No transition at that point up to 3.0 eV higher has a mean Kane energy of 1 eV.", "The polarisations' onsets lie close together: their spread, from where one reaches 1 per μm to where all do, is 0.01 eV.", "Up to 10 eV, the mean ε₂, smoothed by 0.1 eV, has peaks of 1.2 at 4.1 eV, 0.76 at 5.5 eV and 5.7 at 9.7 eV."]}, "run_times": {"this_property": ["HSE06 single point with band energies, 2 runs (12 atoms, 32 k-points, bands at 3 k-points, spin-polarised): 3.3 to 3.8 min each on 16 vCPUs (Intel Xeon).", "PBEsol+U single point, 2 runs (12 atoms, 16 k-points, spin-polarised): 11 to 26 s each on 4 vCPUs (Intel Xeon).", "PBEsol+U search for the lowest filling of the orbitals (12 atoms, 16 k-points, spin-polarised, light settings): 50 s on 4 vCPUs (Intel Xeon).", "r²SCAN+U single point with independent-particle optics, 2 runs (12 atoms, 128 k-points, spin-polarised): 1.8 min (1 k-point for the optics, 46 empty bands) and 12 min (78 empty bands, k·p interpolation between the k-points) on 4 vCPUs (Intel Xeon).", "Together these used 2.9 vCPU-hours."]}}